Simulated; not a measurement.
{"formula": "KGaZrBr6", "space_group": "P-31c", "property": "orbital make-up of the electronic states", "method": {"name": "r²SCAN+rVV10, with Löwdin's projections of the states", "program": "our DFT code", "known_error": "In our tests on 61 crystals, our DFT code and VASP agreed within 0.05 eV on a centre and 1 point on a share nine times in ten, but another choice of orbitals often changes a share by 10 to 60% of itself, and typically moves a centre by 0.1 eV, or by 0.3 for an early metal's d and 0.7 for a metal's p."}, "notes": ["Our DFT code projects the states on free atoms' orbitals, made orthogonal by Löwdin's method, and our own script averages over energy, so counts and shares are approximate.", "A shell's centre is the mean energy of the middle 80% of its filled states, over all its element's atoms, and its marks are the means around their 10% and 90% points. Its count includes its share of the bonds, so a formally empty shell has one too.", "Energies are from the valence-band top, and states are counted down to −17 eV. A shell may have gaps between its marks, so its centre is a mean and needn't be a level. Weight in a distant band can pull a mark far out, and the centre too.", "The shares of the highest filled and the lowest empty state are means over any states that are degenerate with them. Those within 0.3 eV can differ, since a flatter band nearby can outweigh that state.", "The rest of the states lies in shells that aren't named, such as most elements' outer s, or in no orbital, as between the atoms. Most metals' empty p shells aren't projected on, so their neighbours' counts and shares take in part of that weight.", "These states are calculated without spin–orbit coupling, which would split Br 4p.", "The remaining notes are on the crystal's structure and ground state.", "The gap of a halide in r²SCAN+rVV10 is typically 25 to 35% too narrow, by our tests."], "structure": {"cell": {"a": 7.466, "c": 12.864}, "sites": [["K", "2b", 0, 0, 0], ["Ga", "2c", "1/3", "2/3", 0.25], ["Zr", "2d", "2/3", "1/3", 0.25], ["Br", "12i", 0.039, 0.3844, 0.632]], "relaxed_in": "r²SCAN+rVV10", "starting_structure": "a calculated one from the Alexandria database"}, "values": {"filled_shells": {"K 3p": {"electrons_per_atom": 6.0, "centre_eV": -12.84, "lower_mark_eV": -12.9, "upper_mark_eV": -12.8}, "Ga 4s": {"electrons_per_atom": 1.9, "centre_eV": -2.72, "lower_mark_eV": -4.8, "upper_mark_eV": 0.0}, "Ga 4p": {"electrons_per_atom": 1.0, "centre_eV": null, "lower_mark_eV": null, "upper_mark_eV": -1.7}, "Zr 4d": {"electrons_per_atom": 2.5, "centre_eV": null, "lower_mark_eV": null, "upper_mark_eV": -1.5}, "Br 4p": {"electrons_per_atom": 5.4, "centre_eV": -2.32, "lower_mark_eV": -3.7, "upper_mark_eV": -1.2}}, "shares_within_0.3_eV_of_the_valence_band_top_percent": {"Br 4p": 50, "Ga 4s": 39, "Zr 4d": 8, "the rest": 2}, "shares_within_0.3_eV_of_the_conduction_band_bottom_percent": {"Zr 4d": 78, "Br 4p": 16, "Ga 4p": 2, "Ga 4s": 1, "the rest": 4}, "shares_of_the_highest_filled_state_percent": {"Br 4p": 52, "Ga 4s": 38, "Zr 4d": 7, "the rest": 2}, "shares_of_the_lowest_empty_state_percent": {"Zr 4d": 80, "Br 4p": 13, "Ga 4p": 3, "the rest": 4}}, "ground_state": {"method": "r²SCAN+rVV10", "program": "our DFT code", "energy_above_hull_meV_per_atom": 56, "magnetic_order": "none"}, "notes_on_the_results": {"notes": ["Part of Ga 4p lies far down, among the s bands, which pull its lower mark down to −14.5 eV, and can pull its centre too, which comes out at −4.75 eV, so neither is given as a value.", "Part of Zr 4d lies far down, among the s bands, which pull its lower mark down to −10.2 eV, and can pull its centre too, which comes out at −3.40 eV, so neither is given as a value.", "The highest energy at which K 3p holds most of the states is −12.81 eV, and the next band begins 7.95 eV above that."]}, "run_times": {"this_property": ["Our DFT code, r²SCAN+rVV10 single point with density of states (18 atoms, 48 k-points, 405-point k-mesh for the density of states): 32 s on 16 vCPUs (Intel Xeon)."]}}